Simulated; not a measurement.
{"formula": "SrAgNpTe3", "space_group": "P2_1/m", "property": "Mössbauer parameters", "of": {"nucleus": "237Np"}, "method": {"name": "r²SCAN+rVV10", "program": "dft", "known_error": "In our tests its isomer shifts missed 6 measured ones by 6 mm/s on average, of a range of 92."}, "notes": ["The parameters are for atoms at rest. They are calculated with harder PAW data than usual. Velocities are for the γ ray of 59.54 keV. The coupling is eQVzz, for the ground level's tabulated quadrupole moment Q of +3886 mb (Stone, IAEA, INDC(NDS)-0833, 2021).", "The isomer shift is against NpAl₂, from the density at the nucleus by a straight line that is fitted to the measured shifts of 6 sites. So few sites, of which only one is in a metal, make the known error itself unsure. The one of Np(VI) was missed by 16 mm/s when it was left out of the fit. We haven't compared this nucleus's calculated couplings with measured ones.", "Spin–orbit coupling is left out, which can move the gradients at and beside Np and Te. In our tests it moved some heavy elements' by next to nothing, and Bi's in Bi₂Se₃ by over half.", "The gradients are those of the magnetic state, whose order, uneven filling of the orbitals or slight distortion can give a site a gradient or an asymmetry that the structure's symmetry forbids.", "The remaining notes are on the crystal's structure and ground state.", "A partly filled 5f shell has several states in r²SCAN, and a calculation can end in one that is up to 0.1 eV per atom above the lowest, with another gap and another ranking of the magnetic orders.", "The ground state's moments on neptunium are the spins alone, without the orbital moments that spin–orbit coupling brings. The real moments on neptunium, and their order, may be quite different, or they may vanish.", "The ground state's two gaps alone don't show whether spin–orbit coupling has inverted the bands.", "With spin–orbit coupling a gap in r²SCAN+rVV10 is usually too narrow, unless the bands are inverted, so it needn't be nearer the real one than the gap without.", "r²SCAN+rVV10 can choose the wrong magnetic order, or give one to a crystal that really has none."], "caution": "The crystal's structure or ground state is in some doubt; see the notes after the results.", "structure": {"cell": {"a": 9.088, "b": 4.454, "c": 9.946, "beta": 103.74}, "sites": [["Ag", "2e", 0.0813, 0.25, 0.0794], ["Sr", "2e", 0.1914, 0.25, 0.7444], ["Np", "2e", 0.6773, 0.25, 0.6673], ["Te", "2e", 0.0907, 0.25, 0.368], ["Te", "2e", 0.5684, 0.25, 0.3375], ["Te", "2e", 0.7497, 0.25, 0.9891]], "relaxed_in": "r²SCAN+rVV10", "starting_structure": "a calculated one from the Alexandria database"}, "values": {"sites": {"Np": {"isomer_shift_mm_per_s": 25, "quadrupole_coupling_mm_per_s": null}}}, "ground_state": {"method": "r²SCAN+rVV10", "program": "dft", "energy_above_hull_meV_per_atom": 7, "magnetic_order": "ferromagnetic", "kind_of_order_is_decided_in_this_method": false}, "notes_on_the_results": {"notes": ["At Np the calculation gives a quadrupole coupling eQVzz of −10.90 mm/s, from Vzz = −5.57 at 19° to its shortest bond (to Te) and η = 0.94, with Vzz in 10²¹ V/m².", "No quadrupole coupling is given as a value, since the f shell may be partly filled, and this calculation can't be relied on for which of its orbitals are filled.", "No hyperfine field is given, since at Np it usually comes mostly from the 5f electrons' orbital moment, which needs spin–orbit coupling.", "The remaining notes are on the crystal's structure and ground state.", "The magnetic order is undecided, since the lowest states are too close to rank with confidence.", "The gap depends on the order: in r²SCAN+rVV10 and on the same k-points, another state, with opposed spins and no net moment, has a gap that is 0.19 eV wider.", "The magnetic order is in doubt, since the runs that ranked the orders may have filled the orbitals differently.", "In r²SCAN+rVV10, a gap as narrow as this crystal's is often half the real one, or less."]}, "run_times": {"this_property": ["r²SCAN+rVV10 single point with electric field gradients (12 atoms, 120 k-points, spin-polarised, 800 eV cutoff): 12 min on 32 vCPUs (Intel Xeon)."]}}